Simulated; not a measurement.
{"formula": "CaMgSe2", "space_group": "Cmcm", "property": "effective masses", "method": {"name": "r²SCAN+rVV10 without spin–orbit coupling or phonons, as the bare bands' conductivity masses, averaged over each edge's carriers at 300 K", "program": "The DFT code and BoltzTraP2 26.3.1", "known_error": "In our tests against HSE06 with spin–orbit coupling, r²SCAN's mean masses were 8% off for the electrons of 12 semiconductors and 13% off for the holes of nine, which were mostly too light."}, "notes": ["A carrier's mass is the harmonic mean over directions.", "The distance to the next band is the least at one k-point, among the states within 0.1 eV of the edge.", "Coordinates of k are in the reciprocal axes of the conventional cell.", "The remaining notes are on the crystal's structure and ground state.", "The gap in r²SCAN+rVV10 is typically 20 to 30% too narrow, by our tests."], "caution": "Some of these results are doubtful; see the notes after them.", "values": {"electron_mass_mₑ": 0.47, "electron_masses_by_direction_mₑ": {"along a": 0.33, "along c": 0.43, "along b": 0.97}, "electron_density_of_states_mass_mₑ": 0.69, "effective_density_of_conduction_states_at_300_K_per_cm3": 1.4e+19, "conduction_bottom_at": "Γ", "distance_to_the_next_conduction_band_eV": 0.01, "hole_mass_mₑ": 0.63, "hole_masses_by_direction_mₑ": {"along c": 0.39, "along a": 0.7, "along b": 1.2}, "hole_density_of_states_mass_mₑ": 0.82, "effective_density_of_valence_states_at_300_K_per_cm3": 1.9e+19, "valence_top_at": "Γ", "distance_to_the_next_valence_band_eV": 0.05}, "structure": {"cell": {"a": 4.222, "b": 16.557, "c": 5.758}, "sites": [["Ca", "4c", 0, 0.1847, 0.25], ["Mg", "4c", 0, 0.4188, 0.25], ["Se", "4c", 0, 0.5717, 0.25], ["Se", "4c", 0, 0.8181, 0.25]], "relaxed_in": "r²SCAN+rVV10", "starting_structure": "a calculated one from the Alexandria database"}, "ground_state": {"method": "r²SCAN+rVV10", "program": "dft", "energy_above_hull_meV_per_atom": 92, "magnetic_order": "none"}, "notes_on_the_results": {"notes": ["With spin–orbit coupling the conduction bottom is at a point near k = (0, 0.17, 0), so the electrons' masses may differ from these.", "The remaining notes are on the crystal's structure and ground state.", "The crystal's relaxation began in space group Pnma with 16 atoms in the primitive cell, and ended within 0.03 Å of the higher symmetry of space group Cmcm."]}, "run_times": {"this_property": ["r²SCAN+rVV10 single point with band energies, 2 runs (8 atoms, 48 k-points): 7 s (bands at 1 k-point) and 12 s (bands at 62 k-points) on 4 vCPUs (AMD EPYC).", "r²SCAN+rVV10 single point with band energies, 5 runs (8 atoms, 48 k-points): from 7 s (bands at 245 k-points) to 29 s (bands at 320 k-points) on 16 vCPUs, summing to 67 s.", "BoltzTraP2, band interpolation and Boltzmann transport (8 atoms, 5 bands, 802 irreducible k-points): 33 s on 4 vCPUs (AMD EPYC).", "Together these used 21 vCPU-minutes."]}}